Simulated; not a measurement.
{"formula": "KCu(HSeO3)2Cl", "space_group": "P2/c", "property": "refractive index and optical absorption", "method": {"name": "r²SCAN by independent particles, moved to HSE06's gap, without excitons, local fields, phonons or spin–orbit coupling", "program": "dft", "known_error": "We have no test on magnets, and in our tests on 54 other crystals with direct gaps over 1.2 eV, it missed the refractive index measured below the gap by 3% on average."}, "notes": ["The onsets share the error of HSE06's gap. In our tests on nine magnetic oxides of copper, HSE06's gap was always wider than the measured one, by 1.4 eV on average.", "Coordinates of k are in the reciprocal axes of the conventional cell.", "The remaining notes are on the crystal's structure and ground state.", "r²SCAN can choose the wrong magnetic order, or give one to a crystal that really has none."], "caution": "Some of these results are doubtful; see the notes after them.", "structure": {"cell": {"a": 6.235, "b": 5.892, "c": 10.496, "beta": 100.73}, "sites": [["K", "2e", 0, 0.1614, 0.25], ["Cu", "2f", 0.5, 0.5007, 0.25], ["H", "4g", 0.072, 0.3371, 0.5941], ["Se", "4g", 0.2977, 0.303, 0.981], ["Cl", "2f", 0.5, 0.9452, 0.25], ["O", "4g", 0.0333, 0.2067, 0.916], ["O", "4g", 0.238, 0.4441, 0.1128], ["O", "4g", 0.317, 0.4719, 0.3818]], "relaxed_in": "r²SCAN", "starting_structure": "a calculated one from the Open Quantum Materials Database"}, "values": {"refractive_index_at_long_wavelengths": 1.73, "electronic_permittivity": 2.98, "refractive_index_at_589_nm": 1.75, "refractive_index_at_589_nm_by_polarisation": {"along b": 1.71, "nearly perpendicular to the bc plane": 1.72, "at 7° from c": 1.83}, "birefringence_at_long_wavelengths": 0.106, "birefringence_at_589_nm": 0.12, "abbe_number": 39, "onset_of_direct_absorption_at_1_per_μm_eV": 3.72, "onset_above_band_gap_eV": 0.02, "onset_of_direct_absorption_at_10_per_μm_eV": 5.58, "direct_absorption_at_589_nm_per_μm": 0, "efficiency_of_an_ideal_solar_cell_0.5_μm_thick_by_direct_absorption_percent": 0.4}, "ground_state": {"method": "r²SCAN", "program": "dft", "energy_above_hull_meV_per_atom": 0, "magnetic_order": "antiferromagnetic"}, "notes_on_the_results": {"notes": ["Every transition is moved up by 2.41 eV, which makes the least direct gap 3.70 eV, as in HSE06. That is also its band gap, to within 0.02 eV.", "The transition across r²SCAN's least direct gap, at the zone-boundary point k = (0.5, 0.5, −0.5), is weak: its Kane energy 2|p|²/m is 0.02 eV, as a mean over polarisations. The first transition at that point whose mean Kane energy is 1 eV or more lies 2.24 eV higher.", "Some polarisation reaches 1 per μm at 3.70 eV, and each has done so by 4.39 eV. But they don't all reach it at once until 5.71 eV.", "Up to 11 eV, the mean ε₂, smoothed by 0.1 eV, has peaks of 0.42 at 4.4 eV, 1.1 at 5.9 eV, 3.4 at 8.5 eV and 3.5 at 10.2 eV.", "The shift exceeds the gap that it corrects, so the strength of the absorption near the edge is uncertain. Where that absorption is strong, the index is uncertain too, even at long wavelengths. In a magnet one shift for all transitions is crude, and those within an ion's own shell, which colour many such crystals, are missing. Local fields, which are strong in a molecule or a molecular ion, would lower the index most along its bonds, and can halve the birefringence.", "The remaining notes are on the crystal's structure and ground state.", "Without a U, the gap in r²SCAN of a compound with moments on an open d shell can be several times too narrow."]}, "run_times": {"this_property": ["HSE06 single point with band energies (26 atoms, 24 k-points, bands at 6 k-points, spin-polarised): 2.6 min on 16 vCPUs (Intel Xeon).", "r²SCAN single point with independent-particle optics (26 atoms, 120 k-points, 60-point k-mesh for the optics, 185 bands, k·p interpolation between the k-points, spin-polarised): 2.8 min on 16 vCPUs (Intel Xeon).", "r²SCAN single point with independent-particle optics (26 atoms, 120 k-points, 1 k-point for the optics, 34 empty bands, spin-polarised): 2.4 min on 16 vCPUs (Intel Xeon).", "Together these used 2.1 vCPU-hours."]}}